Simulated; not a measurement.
{"formula": "Cs2CaHg2Se4", "space_group": "C2/m", "property": "effective masses", "method": {"name": "r²SCAN+rVV10 without spin–orbit coupling or phonons, as the bare bands' conductivity masses, averaged over each edge's carriers at 300 K", "program": "The DFT code and BoltzTraP2 26.3.1", "known_error": "In our tests against HSE06 with spin–orbit coupling, r²SCAN's mean masses were 8% off for the electrons of 12 semiconductors and 13% off for the holes of nine, which were mostly too light."}, "notes": ["A carrier's mass is the harmonic mean over directions.", "The distance to the next band is the least at one k-point, among the states within 0.1 eV of the edge.", "Spin–orbit coupling on its heavy atoms can change the masses markedly.", "The remaining notes are on the crystal's structure and ground state.", "The gap in r²SCAN+rVV10 is typically 20 to 30% too narrow, by our tests.", "With spin–orbit coupling a gap in r²SCAN+rVV10 is usually too narrow, so it needn't be nearer the real one than the gap without."], "values": {"electron_mass_mₑ": 0.27, "electron_masses_by_direction_mₑ": {"along b": 0.21, "at 5° from the normal to the bc plane": 0.28, "at 5° from c": 0.37}, "electron_density_of_states_mass_mₑ": 0.26, "effective_density_of_conduction_states_at_300_K_per_cm3": 3.4e+18, "conduction_bottom_at": "Γ", "distance_to_the_next_conduction_band_eV": 0.34, "hole_mass_mₑ": 1.1, "hole_masses_by_direction_mₑ": {"along b": 0.72, "at 15° from a": 1.3, "at 15° from the normal to the ab plane": 1.9}, "hole_density_of_states_mass_mₑ": 2.4, "effective_density_of_valence_states_at_300_K_per_cm3": 9.5e+19, "valence_top_at": "Γ", "distance_to_the_next_valence_band_eV": 0.0}, "structure": {"cell": {"a": 16.391, "b": 4.365, "c": 8.335, "beta": 107.85}, "sites": [["Cs", "4i", 0.1288, 0, 0.5584], ["Ca", "2a", 0, 0, 0], ["Hg", "4i", 0.3369, 0, 0.024], ["Se", "4i", 0.2021, 0, 0.1774], ["Se", "4i", 0.4895, 0, 0.2353]], "relaxed_in": "r²SCAN+rVV10", "starting_structure": "a calculated one from the Alexandria database"}, "ground_state": {"method": "r²SCAN+rVV10", "program": "dft", "energy_above_hull_meV_per_atom": 16, "magnetic_order": "none"}, "run_times": {"this_property": ["r²SCAN+rVV10 single point with band energies, 6 runs (9 atoms, 36 k-points): from 8 s (bands at 58 k-points) to 30 s (bands at 253 k-points) on 16 vCPUs, summing to 1.7 min.", "BoltzTraP2, band interpolation and Boltzmann transport (9 atoms, 5 bands, 697 irreducible k-points): 25 s on 4 vCPUs (Intel Xeon).", "Together these used 28 vCPU-minutes."]}}